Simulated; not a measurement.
{"series": "Binding of C₂H₈N₂, to give Ru(II) with n × ethylenediamine, at a net charge of +2", "what_changes": "the number of ligands, n", "about": "These values are gathered from the members' own records, and the series may have further members that aren't given here. A pair of members is compared in the methods that have both. The methods disagree on it if two put it in opposite orders, each by more than any stated margin, and it's otherwise too close to tell if one is within that margin. Signs are counted likewise. A percentage is null where the mean size is within the margin. Agreement between methods doesn't show that they're right.", "quantities": [{"quantity": "log₁₀ K of binding, with 12 outer waters", "methods_and_checks": ["Single points in def2-TZVPD and SMD water, with any CCSD(T) in a local approximation (DLPNO) and near its basis limit, on B3LYP-D4's structures and vibrations of the lowest forms that a learned potential proposed, at 25 °C. Any CCSD(T) has ωB97M-V's outer waters. All methods share their arrangements, which scatter by about 6 kJ/mol a solute, so small differences between members may be chance. Against 553 binding constants that were measured, or follow from measured constants, ωB97M-V's values with 12 outer waters were 2.5 powers of ten off on average (50% of their mean size), with a mean error of +1.8. The other methods' average misses were: PBE0-D3(BJ) 3.3, r²SCAN-D4 2.9, CCSD(T) 2.5 (on 131). Between like-charged cases that differ only in the ion or the ligand, the 2741 changes were off by 67% of their measured mean size, and 92% of the 1754 of a power of ten or more had the right sign. Within one oxidation state, the 2708 changes were off by 67% of their measured mean size, and 92% of the 1736 of a power of ten or more had the right sign. The check of ωB97M-V, whose marks were 2 powers of ten, 50% and 85%, was missed."], "members": [{"member": "n = 1", "note": "[Ru(H₂O)₆]²⁺ + C₂H₈N₂ ⇌ [Ru(C₂H₈N₂)(H₂O)₄]²⁺ + 2 H₂O. Its record lists a doubt.", "ωB97M-V": 18.8, "PBE0-D3(BJ)": 21.0, "r²SCAN-D4": 19.6, "CCSD(T)": 20.7}, {"member": "n = 2", "note": "[Ru(C₂H₈N₂)(H₂O)₄]²⁺ + C₂H₈N₂ ⇌ [Ru(C₂H₈N₂)₂(H₂O)₂]²⁺ + 2 H₂O. Its record lists a doubt.", "ωB97M-V": 17.6, "PBE0-D3(BJ)": 18.7, "r²SCAN-D4": 18.5, "CCSD(T)": 19.5}], "agreement": {"margin": 0.5, "all methods": {"on_each_member's_sign": {"agree": 2, "disagree": 0}, "on_each_pair's_order": {"agree": 1, "disagree": 0}}, "PBE0-D3(BJ) against ωB97M-V": {"on_each_member's_sign": {"agree": 2, "disagree": 0}, "on_each_pair's_order": {"agree": 1, "disagree": 0}, "mean_difference": 1.65, "mean_absolute_difference_as_percent_of_the_mean_size": 9.1, "mean_absolute_difference_in_changes_between_members_as_percent_of_their_mean_size": 91.7}, "r²SCAN-D4 against ωB97M-V": {"on_each_member's_sign": {"agree": 2, "disagree": 0}, "on_each_pair's_order": {"agree": 1, "disagree": 0}, "mean_difference": 0.85, "mean_absolute_difference_as_percent_of_the_mean_size": 4.7, "mean_absolute_difference_in_changes_between_members_as_percent_of_their_mean_size": 8.3}, "CCSD(T) against ωB97M-V": {"on_each_member's_sign": {"agree": 2, "disagree": 0}, "on_each_pair's_order": {"agree": 1, "disagree": 0}, "mean_difference": 1.9, "mean_absolute_difference_as_percent_of_the_mean_size": 10.4, "mean_absolute_difference_in_changes_between_members_as_percent_of_their_mean_size": 0.0}}}, {"quantity": "log₁₀ K of binding, with no outer waters", "methods_and_checks": ["Single points in def2-TZVPD and SMD water, with any CCSD(T) in a local approximation (DLPNO) and near its basis limit, on B3LYP-D4's structures and vibrations of the lowest forms that a learned potential proposed, at 25 °C. Each species' form was chosen by ωB97M-V, allowing for outer waters, and so needn't be its lowest without them, or in another method. Against 553 binding constants that were measured, or follow from measured constants, ωB97M-V's values with no outer waters were 9.3 powers of ten off on average (185% of their mean size), with a mean error of +9.3. The other methods' average misses were: PBE0-D3(BJ) 10.0, r²SCAN-D4 10.1, LC-ωPBE-D3(BJ) 10.4, CCSD(T) 9.1 (on 188). Between like-charged cases that differ only in the ion or the ligand, the 2741 changes were off by 121% of their measured mean size, and 93% of the 1754 of a power of ten or more had the right sign. Within one oxidation state, the 2708 changes were off by 120% of their measured mean size, and 93% of the 1736 of a power of ten or more had the right sign. The check of ωB97M-V, whose marks were 2 powers of ten, 50% and 85%, was missed."], "members": [{"member": "n = 1", "note": "[Ru(H₂O)₆]²⁺ + C₂H₈N₂ ⇌ [Ru(C₂H₈N₂)(H₂O)₄]²⁺ + 2 H₂O. Its record lists a doubt.", "ωB97M-V": 22.3, "PBE0-D3(BJ)": 25.1, "r²SCAN-D4": 24.4, "LC-ωPBE-D3(BJ)": 25.0, "CCSD(T)": 24.2}, {"member": "n = 2", "note": "[Ru(C₂H₈N₂)(H₂O)₄]²⁺ + C₂H₈N₂ ⇌ [Ru(C₂H₈N₂)₂(H₂O)₂]²⁺ + 2 H₂O. Its record lists a doubt.", "ωB97M-V": 20.2, "PBE0-D3(BJ)": 21.7, "r²SCAN-D4": 21.7, "LC-ωPBE-D3(BJ)": 21.8, "CCSD(T)": 22.2}], "agreement": {"margin": 0.5, "all methods": {"on_each_member's_sign": {"agree": 2, "disagree": 0}, "on_each_pair's_order": {"agree": 1, "disagree": 0}}, "PBE0-D3(BJ) against ωB97M-V": {"on_each_member's_sign": {"agree": 2, "disagree": 0}, "on_each_pair's_order": {"agree": 1, "disagree": 0}, "mean_difference": 2.15, "mean_absolute_difference_as_percent_of_the_mean_size": 10.1, "mean_absolute_difference_in_changes_between_members_as_percent_of_their_mean_size": 61.9}, "r²SCAN-D4 against ωB97M-V": {"on_each_member's_sign": {"agree": 2, "disagree": 0}, "on_each_pair's_order": {"agree": 1, "disagree": 0}, "mean_difference": 1.8, "mean_absolute_difference_as_percent_of_the_mean_size": 8.5, "mean_absolute_difference_in_changes_between_members_as_percent_of_their_mean_size": 28.6}, "LC-ωPBE-D3(BJ) against ωB97M-V": {"on_each_member's_sign": {"agree": 2, "disagree": 0}, "on_each_pair's_order": {"agree": 1, "disagree": 0}, "mean_difference": 2.15, "mean_absolute_difference_as_percent_of_the_mean_size": 10.1, "mean_absolute_difference_in_changes_between_members_as_percent_of_their_mean_size": 52.4}, "CCSD(T) against ωB97M-V": {"on_each_member's_sign": {"agree": 2, "disagree": 0}, "on_each_pair's_order": {"agree": 1, "disagree": 0}, "mean_difference": 1.95, "mean_absolute_difference_as_percent_of_the_mean_size": 9.2, "mean_absolute_difference_in_changes_between_members_as_percent_of_their_mean_size": 4.8}}}, {"quantity": "the product's shortest bond from the centre to that ligand, in Å", "methods_and_checks": ["B3LYP-D4 in C-PCM water, with no outer waters. Each species' form was chosen by ωB97M-V, allowing for outer waters, and so needn't be its lowest without them, or in another method."], "members": [{"member": "n = 1", "note": "In [Ru(C₂H₈N₂)(H₂O)₄]²⁺.", "B3LYP-D4": 2.095}, {"member": "n = 2", "note": "In [Ru(C₂H₈N₂)₂(H₂O)₂]²⁺.", "B3LYP-D4": 2.096}]}]}